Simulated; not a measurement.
{"property": "XPS core-level shifts at a defect", "host": "bulk hexagonal BN", "formula": "BN", "space_group": "P6_3/mmc", "defect": "B on a site of N next to B on a site of N", "symbol": "B_N–B_N(-2)", "charge": -2, "series": ["Core-level shifts of the host's atoms around native defects in bulk hexagonal BN"], "method": "Every value is calculated by DFT, and not measured, in the plane-wave PAW program VASP 6.6.1. The cell has 168 sites, on the measured lattice (Wyckoff, Crystal Structures, volume 1, 1963), with one mean-value k-point, a cutoff of 410 eV and the PAW files B_GW and N. The start is the lowest state of this charge in an earlier search of many sites, shapes and spins, in r²SCAN and HSE06. Its relaxation is in the meta-GGA r²SCAN, as a closed shell. That state's bonds, charges and core levels are used to choose at most three atoms, within 5.5 Å of the defect. On that structure, r²SCAN, the screened hybrid HSE06 and the GGA PBEsol give each one's binding energy as the difference of two total energies (ΔSCF), without and with a whole core hole. Its electron leaves the cell, the valence electrons relax, and the atoms and the other core electrons are held. The hole has no spin, and there is no spin–orbit coupling. Such an energy holds a constant of the PAW file, so only its shift is given, from a reference in the same supercell. Our own code aligns each cell with the perfect one by its far atoms' core levels, and takes out the potential of a charged defect's images, as Kumagai and Oba's point charges (Phys. Rev. B 89, 195205) in the crystal's calculated static permittivity. Bader charges are from critic2, with the smooth valence density summed in the whole density's basins, so they can differ from all-electron ones. The warm-ups start from neutral atoms' density, which in a charged cell draws a harmless warning from VASP's mixer (BRMIX).", "definitions": "A positive shift is to a higher binding energy. It's that between two peaks of one sample, with one Fermi level, in the limit of few defects. A defect that moves the Fermi level also moves all the peaks together, which isn't counted. A charged defect's own potential is counted, with no screening by free carriers or by a nearby defect of the other sign. The initial-state part is from the Kohn–Sham core level in the ground state, and the screening part is the rest, which is negative where the electrons screen the hole better than at the reference. The final state is the one that an SCF with a closed shell reached, and there are no satellites, widths or intensities. Few atoms lie beside a dilute defect, so a shift doesn't show that its peak could be seen. A small v is a vacancy.", "lab_check": "This method missed its lab check, whose mark was a mean miss of 25%. On 36 shifts of a host's atom with one or two known bonds changed, r²SCAN's mean miss was 0.63 eV, or 56% of the measured shifts' mean size (59% in HSE06 and 52% in PBEsol). Of the 34 that were measured at 0.3 eV or more, it gave 33 the right sign and 1 almost no shift, but it gave the smaller shift of Si–H in silicon the wrong sign. All are lines of O, C, Si, Ge or As, so no metal's line was checked, and none was measured at a lone defect in a bulk crystal. They are of the same bond at a surface, at an interface or in a film, where its strain, screening and charge differ. Our shift was too large in 13 of the 14 where our defect was charged (mostly O–H), and too small in 15 of the 22 where it was neutral. On 6 shifts between two forms of a guest, mostly in heavily doped or implanted samples, r²SCAN's mean miss was 2.55 eV (89%), with every sign right. Most of that miss is from two shifts in SiO₂ between forms of opposite charge, which it made about 2.5 times too large.", "known_error": "In our tests in r²SCAN, a cell about twice as large moved 35 shifts at 16 charged defects by a mean 0.02 eV (1.5% of their mean size) and at most 0.08, and 12 shifts at 6 neutral ones by a mean 0.04 eV (6%) and at most 0.15, at a deep defect in silicon. A cutoff of 600 eV with harder PAW files for the light elements moved 20 shifts by a mean 0.01 eV (0.7%). Like atoms' core levels in the perfect cells differ by up to 0.04 eV, and mostly by under 0.01, so a shift of under 0.1 eV means little. Searching 61 defects again, with three times the random moves, found a lower state at 7 of their 183 stable charges (4%).", "notes": ["In our test on one pair of gas molecules, the frozen core of this PAW file for B made the B 1s shift 7% larger than all-electron ΔSCF's in PySCF."], "lines": [{"line": "B 1s", "atom": "B1", "which": "part of the defect itself, on no site of B's own or sharing one", "neighbours_in_r²SCAN": "4 B at 1.58 to 1.90 Å", "Bader_charge_in_r²SCAN_e": 0.58, "against": "the line of B in the perfect crystal", "shift_eV": {"r²SCAN": -7.01, "HSE06": -7.1, "PBEsol": -6.44}, "agreement_between_methods": "The three methods agree on the sign. They span 0.66 eV, or 10% of their mean size.", "parts_in_r²SCAN_eV": {"initial_state": -5.82, "screening": -1.19}, "alignment_and_images_included_in_r²SCAN_eV": -1.36, "reference_sites_in_r²SCAN": [{"neighbours": "3 N at 1.45 Å", "Bader_charge_e": 2.22}]}, {"line": "N 1s", "atom": "N8", "which": "of the N at and around the defect, the one with the largest initial-state shift, which is on or near a site of its own, 2.5 Å from the nearest part of the defect", "neighbours_in_r²SCAN": "3 B at 1.38 to 1.44 Å", "Bader_charge_in_r²SCAN_e": -2.24, "against": "the line of N in the perfect crystal", "shift_eV": {"r²SCAN": -2.86, "HSE06": -2.88, "PBEsol": -2.74}, "agreement_between_methods": "The three methods agree on the sign. They span 0.14 eV, or 5% of their mean size.", "parts_in_r²SCAN_eV": {"initial_state": -2.73, "screening": -0.13}, "alignment_and_images_included_in_r²SCAN_eV": -1.34, "reference_sites_in_r²SCAN": [{"neighbours": "3 B at 1.45 Å", "Bader_charge_e": -2.22}]}], "structure_in_r²SCAN": {"shape": "One B lies 0.45 Å from a 3-fold site of N, with 4 B at 1.58 to 1.90 Å. One B lies 0.50 Å from a 3-fold site of N, with 4 B at 1.58 to 1.90 Å. Those two atoms are 1.90 Å apart.", "largest_force_eV_per_Å": 0.03, "triplet_above_the_closed_shell_at_this_structure_and_k_point_eV": 1.96, "nearest_and_most_shifted_atoms": {"columns": "atom, x, y and z (Å from the defect's middle), Bader charge (e), and initial-state shift (eV; B 1s and N 1s) from its own site in the perfect crystal, or for one of the defect's own atoms from its reference", "rows": ["B1 0.475 0.823 -0.006 +0.58 -5.82", "B2 -0.475 -0.823 0.006 +0.66 -5.81", "B3 0.887 -0.520 -0.738 -0.01 -3.31", "B4 -1.931 -0.254 -0.270 +1.02 -3.71", "B5 -0.733 1.821 -0.273 +1.07 -3.71", "B6 1.879 1.613 -0.195 +1.10 -2.71", "B7 -0.454 -2.439 -0.188 +1.07 -2.69", "N8 -2.019 1.180 -0.392 -2.24 -2.73", "N9 -3.147 -1.047 -0.360 -2.23 -1.90", "N10 -0.658 3.273 -0.357 -2.23 -1.90", "N11 -1.782 -3.193 -0.314 -2.21 -1.62", "N12 1.878 3.143 -0.314 -2.21 -1.64", "N13 2.100 -1.229 -0.820 -2.26 -1.99", "N14 3.209 0.983 -0.400 -2.24 -1.86", "N15 0.746 -3.292 -0.391 -2.24 -1.86", "B16 -0.583 -1.137 2.939 +2.22 -1.25"]}, "primitive_cell_Å": ["2.5040 0.0000 0.0000", "-1.2520 2.1685 0.0000", "0.0000 0.0000 6.6610"], "supercell_matrix": [[-2, 3, -1], [-2, 3, 1], [5, 3, -1]], "nearest_image_Å": 12.8}, "run_times": ["r²SCAN relaxation in VASP, with core levels and a triplet's single point (168 atoms): 366 s on 16 vCPUs (AMD EPYC).", "r²SCAN relaxation of the perfect cell in VASP, with core levels (168 atoms): 107 s on 16 vCPUs (AMD EPYC).", "r²SCAN single point in VASP, and its Bader charges in critic2, 2 runs (168 atoms): 188 to 213 s each on 16 vCPUs (AMD EPYC).", "r²SCAN single points without a core hole and with each, in VASP, from a semilocal warm-up, 3 runs (168 atoms): 383 to 498 s each on 16 vCPUs (AMD EPYC, Intel Xeon).", "HSE06 single point without a core hole, in VASP, from a semilocal warm-up, 2 runs (168 atoms): 402 to 569 s each on 16 vCPUs (AMD EPYC, Intel Xeon).", "HSE06 single point with a core hole, in VASP, from a semilocal warm-up, 4 runs (168 atoms): 337 to 460 s each on 16 vCPUs (AMD EPYC).", "PBEsol single points without a core hole and with each, in VASP, from a semilocal warm-up, 3 runs (168 atoms): 134 to 169 s each on 16 vCPUs (AMD EPYC).", "PBEsol single point without a core hole, in VASP, from a semilocal warm-up (168 atoms): 57 s on 16 vCPUs (AMD EPYC)."]}